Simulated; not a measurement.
{"formula": "SrLaAgSe3", "space_group": "Pnma", "property": "band gap", "method": {"name": "HSE06, without phonons or spin–orbit coupling, but for the values that name the coupling", "program": "dft", "known_error": "In our tests on 80 compounds of Cu or Ag, HSE06 missed the measured gap by 0.35 eV on average, and was usually too narrow."}, "values": {"band_gap_eV": 2.16, "gap_type": "direct", "valence_top_at": "Γ", "conduction_bottom_at": "Γ", "least_direct_gap_eV": 2.16, "band_gap_with_spin_orbit_eV": 2.13}, "structure": {"cell": {"a": 13.958, "b": 4.255, "c": 11.247}, "sites": [["Ag", "4c", 0.0029, 0.25, 0.0849], ["Sr", "4c", 0.2736, 0.25, 0.5411], ["La", "4c", 0.484, 0.25, 0.8263], ["Se", "4c", 0.1175, 0.25, 0.8815], ["Se", "4c", 0.149, 0.25, 0.2388], ["Se", "4c", 0.3892, 0.25, 0.0654]], "relaxed_in": "r²SCAN+rVV10", "starting_structure": "a calculated one from the Open Quantum Materials Database"}, "ground_state": {"method": "r²SCAN+rVV10", "program": "dft", "energy_above_hull_meV_per_atom": 35, "band_gap_eV": 1.75, "magnetic_order": "none"}, "notes_on_the_results": {"notes": ["The gap with spin–orbit coupling is HSE06's, less the 0.03 eV that the coupling takes from the gap in r²SCAN on this structure."]}, "run_times": {"this_property": ["HSE06 single point with band energies (24 atoms, 12 k-points, bands at 2 k-points): 54 s on 32 vCPUs (Intel Xeon).", "r²SCAN single point (24 atoms, 12 k-points): 34 s on 4 vCPUs (Intel Xeon).", "r²SCAN single point (24 atoms, 72 k-points): 28 s on 16 vCPUs (Intel Xeon).", "r²SCAN single point with band energies (24 atoms, 12 k-points, bands at 45 k-points): 33 s on 16 vCPUs (Intel Xeon).", "r²SCAN single point with band energies (24 atoms, 12 k-points, bands at 4 k-points): 30 s on 4 vCPUs (Intel Xeon).", "r²SCAN+SOC single point with band energies (24 atoms, 12 k-points, with a search for the band edges over many further k-points): 91 s on 16 vCPUs (Intel Xeon).", "Together these used 74 vCPU-minutes.", "Of these, the runs added for a study of the band edges with spin–orbit coupling (methods run: r²SCAN, r²SCAN+SOC) used 45 vCPU-minutes.", "A calculation may also rest on runs that weren't added for it."]}}